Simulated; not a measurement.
{"formula": "Ba5Si4", "space_group": "C2/m", "property": "Bader charges", "method": {"name": "r²SCAN, with Bader's analysis of the density", "program": "our DFT code", "known_error": "In our tests on over 100 crystals, our DFT code's and VASP's mean charges of an element differed by 0.01 e in the median, and by about 0.3 e at most, in perchlorates, where our DFT code's match a calculation with all the electrons."}, "notes": ["Sites are numbered by element in the order of the structure's list, and are given only where an element's atoms differ by 0.05 e or more.", "A Bader charge is not an oxidation state: in a salt it's usually smaller, and in an alloy it also counts how the atoms share the space.", "Our own script averages the atoms' charges, and gives any maximum of the density on a bond between two like atoms of a non-metal or metalloid to those atoms.", "Electrons between the atoms, as in an electride, count as an atom's unless the density has a maximum there."], "values": {"mean_charges_e": {"Ba": 1.09, "Si": -1.36}, "charges_of_unlike_sites_e": {"Ba1": 1.06, "Ba2": 1.11, "Ba3": 1.09, "Si1": -1.13, "Si2": -1.6}, "mean_basin_volumes_Å3": {"Ba": 31.3, "Si": 36.5}}, "structure": {"cell": {"a": 11.869, "b": 5.114, "c": 10.928, "beta": 114.25}, "sites": [["Ba", "2a", 0, 0, 0], ["Ba", "4i", 0.107, 0, 0.4049], ["Ba", "4i", 0.2451, 0, 0.8242], ["Si", "4i", 0.4072, 0, 0.3895], ["Si", "4i", 0.4493, 0, 0.1868]], "relaxed_in": "r²SCAN", "starting_structure": "a calculated one from the Alexandria database"}, "ground_state": {"method": "r²SCAN", "program": "our DFT code", "energy_above_hull_meV_per_atom": 32, "magnetic_order": "none"}, "run_times": {"this_property": ["Our DFT code, r²SCAN single point with Bader charges (9 atoms, 288 k-points): 14 s on 16 vCPUs (AMD EPYC)."]}}